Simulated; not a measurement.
{"formula": "CaLa2Ni", "space_group": "Cmcm", "property": "optical response and colour of a metal", "method": {"name": "r²SCAN", "program": "dft", "known_error": "In our tests on 21 metals, its reflectance near 633 nm missed the measured one by 4 percentage points in the median, but by 19 to 28 in copper, TiN and AuAl₂, and in an earlier test by 38 in VN."}, "notes": ["The spectrum is that of independent particles, without local fields or spin–orbit coupling. The free electrons' damping isn't calculated, but taken as 0.1 eV. The transitions between bands are smeared by 0.1 eV, and their lifetimes, which would smooth peaks and dips, are left out.", "A reflectance is a flat surface's at normal incidence, and the colour is that of its mirror reflection in daylight. They and ε are means over polarisations. The film is free-standing and has that mean ε, and the sunlight is AM1.5G. The sphere is far smaller than the wavelength, and a value for a range is a mean over photon energy.", "r²SCAN misplaces the f levels of La, so the transitions from or to them are unreliable.", "The lowest plasmon is taken as the first energy at which ε₁ rises through zero with an ε₂ under 2, or under 5 if that zero is sharp. The strongest peak of energy loss can lie far higher. Over 8 eV ε₁ often grazes zero, so the plasmon can be many eV wide, and another zero could have counted. Its energy hasn't been tested against measurement."], "values": {"unscreened_plasma_energy_of_free_electrons_eV": 2.8, "least_unscreened_plasma_energy_over_polarisations_eV": 2.11, "polarisation_of_plasmon_and_onset": "along c", "lowest_plasmon_eV": 10.77, "interband_onset_eV": null, "reflectance_percent": {"450 nm": 51, "550 nm": 57, "633 nm": 56, "650 nm": 56}, "permittivity_at_633_nm": {"ε1": -2.7, "ε2": 19}, "interband_ε2": {"0.5 eV": 55, "0.75 eV": 38, "1 eV": 30, "1.25 eV": 26, "1.5 eV": 26, "2 eV": 19, "3 eV": 10, "5 eV": 4.4}, "plasmonic_quality_−ε1/ε2_at_633_nm": 0.14, "colour_CIELAB": {"L*": 80, "a*": -1, "b*": 5, "C*": 6}, "sunlight_absorbed_by_an_opaque_piece_percent": 42, "daylight_through_a_10_nm_film_percent": 27, "width_of_hyperbolic_range_eV": 0.0, "absorption_of_a_small_sphere_in_water_um2_per_um3": {"400 to 700 nm": 20, "700 to 1350 nm": 5.6}, "mean_interband_ε2_from_800_to_2500_nm": 33}, "structure": {"cell": {"a": 5.011, "b": 12.492, "c": 7.732}, "sites": [["Ca", "4c", 0, 0.0362, 0.25], ["La", "8f", 0, 0.3396, 0.0355], ["Ni", "4c", 0, 0.7946, 0.25]], "relaxed_in": "r²SCAN", "starting_structure": "a calculated one from the Alexandria database"}, "ground_state": {"method": "r²SCAN", "program": "dft", "energy_above_hull_meV_per_atom": 60, "magnetic_order": "none"}, "notes_on_the_results": {"notes": ["The free electrons' plasma energy is 2.80 eV (2.6 along a, 2.1 along b and 3.5 along c). The plasmon is given for light polarised along c, where the crystal conducts best. With the transitions between bands, the lowest plasmon lies at 10.77 eV, where that polarisation's ε₁ rises through zero and ε₂, with the free electrons' part, is 0.36.", "For light polarised along c, the ε₂ of the transitions between bands is already over 1 at 0.3 eV, the lowest energy that is looked at, so no onset is given. A clear window, in which it stays under 1 just above the plasmon, is looked for only where the plasmon lies under 5 eV.", "The absorption of a small sphere of it in water has no strong, clear peak between 0.5 and 5 eV, but rises to 117 μm² per μm³ by 5 eV. The sphere's plasmon needs ε₁ near −3.5 and a small ε₂.", "From 0.32 eV to 1.51 eV, ε₁ is negative for one polarisation and positive for another. But to count as hyperbolic it has to be larger in size than ε₂ in both, and no such range is 0.05 eV wide. Within that stretch it comes nearest at 0.95 eV, where ε is 11 + 33i along a, −9.1 + 36i along b and −9.2 + 26i along c."]}, "run_times": {"this_property": ["r²SCAN single point with independent-particle optics (8 atoms, 240 k-points, 60-point k-mesh for the optics, 186 bands, k·p interpolation between the k-points): 1.9 min on 4 vCPUs (AMD EPYC)."]}}